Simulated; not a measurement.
{"formula": "BaPtZn", "space_group": "Pnma", "property": "optical response and colour of a metal", "method": {"name": "r²SCAN", "program": "dft", "known_error": "In our tests on 21 metals, its reflectance near 633 nm missed the measured one by 4 percentage points in the median, but by 19 to 28 in copper, TiN and AuAl₂, and in an earlier test by 38 in VN."}, "notes": ["The spectrum is that of independent particles, without local fields or spin–orbit coupling. The free electrons' damping isn't calculated, but taken as 0.1 eV. The transitions between bands are smeared by 0.1 eV, and their lifetimes, which would smooth peaks and dips, are left out.", "A reflectance is a flat surface's at normal incidence, and the colour is that of its mirror reflection in daylight. They and ε are means over polarisations. The film is free-standing and has that mean ε, and the sunlight is AM1.5G. The sphere is far smaller than the wavelength, and a value for a range is a mean over photon energy. The dip is the lowest clear local minimum from 390 to 750 nm, and its place is only rough.", "The lowest plasmon is taken as the first energy at which ε₁ rises through zero with an ε₂ under 2, or under 5 if that zero is sharp. The strongest peak of energy loss can lie far higher. Over 8 eV ε₁ often grazes zero, so the plasmon can be many eV wide, and another zero could have counted. Its energy hasn't been tested against measurement."], "caution": "The crystal's structure or ground state is in some doubt; see the notes after the results.", "values": {"unscreened_plasma_energy_of_free_electrons_eV": 3.27, "least_unscreened_plasma_energy_over_polarisations_eV": 2.82, "polarisation_of_plasmon_and_onset": "along b", "lowest_plasmon_eV": 9.61, "interband_onset_eV": null, "reflectance_percent": {"450 nm": 42, "550 nm": 49, "633 nm": 59, "650 nm": 59}, "permittivity_at_633_nm": {"ε1": -6.0, "ε2": 15}, "dip_in_reflectance": {"wavelength_nm": 490, "reflectance_percent": 39}, "interband_ε2": {"0.5 eV": 36, "0.75 eV": 27, "1 eV": 30, "1.25 eV": 27, "1.5 eV": 23, "2 eV": 14, "3 eV": 11, "5 eV": 4.2}, "plasmonic_quality_−ε1/ε2_at_633_nm": 0.39, "colour_CIELAB": {"L*": 76, "a*": 8, "b*": 9, "C*": 12}, "sunlight_absorbed_by_an_opaque_piece_percent": 46, "daylight_through_a_10_nm_film_percent": 39, "width_of_hyperbolic_range_eV": 0.0, "absorption_of_a_small_sphere_in_water_um2_per_um3": {"400 to 700 nm": 21, "700 to 1350 nm": 5.5}, "mean_interband_ε2_from_800_to_2500_nm": 28}, "structure": {"cell": {"a": 7.571, "b": 4.41, "c": 9.174}, "sites": [["Ba", "4c", 0.0237, 0.25, 0.1875], ["Pt", "4c", 0.2934, 0.25, 0.9162], ["Zn", "4c", 0.1309, 0.25, 0.5425]], "relaxed_in": "r²SCAN", "starting_structure": "a guess, made by putting other elements into a known structure and scaling its cell"}, "ground_state": {"method": "r²SCAN", "program": "dft", "energy_above_hull_meV_per_atom": 51, "magnetic_order": "none"}, "notes_on_the_results": {"notes": ["The free electrons' plasma energy is 3.27 eV (2.8 along a, 3.8 along b and 3.2 along c). The plasmon is given for light polarised along b, where the crystal conducts best. That polarisation's ε₁ first rises through zero at 0.74 eV, but with an ε₂ of 35 that is too damped to count as a plasmon. The lowest zero that is sharp, or has little loss, is the plasmon at 9.61 eV.", "Up to 8 eV, the mean ε₂ of the transitions between bands has local peaks of 37 at 0.5 eV and 11 at 2.8 eV. For light polarised along b, the ε₂ of the transitions between bands is already over 1 at 0.3 eV, the lowest energy that is looked at, so no onset is given. A clear window, in which it stays under 1 just above the plasmon, is looked for only where the plasmon lies under 5 eV.", "At 633 nm, by axis, ε is −1.1 + 17i along a, −8.1 + 18i along b and −8.7 + 12i along c. Depending on the polarisation, it reflects 52% along a, 62% along b and 64% along c, a contrast of 12 points.", "Between 0.5 and 5 eV, a small sphere of it in water absorbs with its most prominent peak at 2.32 eV, where its cross-section for each volume is 28 μm² per μm³ and ε is −2.3 + 5.4i for the polarisation that absorbs most. By 5 eV that cross-section has risen further, to 103. The sphere's plasmon needs ε₁ near −3.5 and a small ε₂.", "From 6.14 eV to 7.14 eV, ε₁ is negative for one polarisation and positive for another, and that is the widest of several such stretches. But to count as hyperbolic it has to be larger in size than ε₂ in both, and no such range is 0.05 eV wide. Within that stretch it comes nearest at 6.89 eV, where ε is −0.40 + 2.3i along a, 0.23 + 2.1i along b and 0.56 + 3.2i along c.", "The remaining notes are on the crystal's structure and ground state.", "The crystal's relaxation moved far from the starting structure.", "The crystal lies 51 meV per atom above another structure of this formula, one from OQMD in space group P6_3/mmc."]}, "run_times": {"this_property": ["r²SCAN single point with independent-particle optics (12 atoms, 200 k-points, 100-point k-mesh for the optics, 207 bands, k·p interpolation between the k-points): 5.9 min on 4 vCPUs (Intel Xeon)."]}}